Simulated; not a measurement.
{"formula": "AgBi2Se3Cl", "space_group": "P2_1/m", "property": "point defect", "of": {"defect": "Se vacancy", "site": ["Se", "2e", 0.69, 0.25, 0.5884]}, "method": {"name": "r²SCAN+rVV10 supercell at one k-point, searched from several starting structures in PBEsol, corrected for its size, and set against HSE06's band edges", "program": "VASP 6.6.1, with our DFT code for the band edges and the permittivity, and pydefect 0.10.1 for the correction", "known_error": "Seven anion vacancies' levels were 0.6 eV from measured ones on average; formation energies were 0.5 eV off for Schottky and Frenkel pairs, nearly all in halides, and a like calculation of neutral oxygen vacancies was 0.8 eV off."}, "notes": ["Only the nearest neighbours are listed, so longer bonds may be left out.", "The remaining notes are on the crystal's structure and ground state.", "r²SCAN+rVV10 puts Cu's and Ag's filled d levels too high, so such a compound's gap is typically 0.6 to 1.1 eV too narrow, and can close.", "With spin–orbit coupling a gap in r²SCAN+rVV10 is usually too narrow, so it needn't be nearer the real one than the gap without."], "caution": "Some of these results are doubtful; see the notes after them.", "structure": {"cell": {"a": 8.025, "b": 4.105, "c": 11.145, "beta": 104.13}, "sites": [["Ag", "2e", 0.0488, 0.25, 0.4136], ["Bi", "2e", 0.1912, 0.25, 0.9329], ["Bi", "2e", 0.5334, 0.25, 0.3425], ["Se", "2e", 0.0458, 0.25, 0.151], ["Se", "2e", 0.2024, 0.25, 0.6649], ["Se", "2e", 0.69, 0.25, 0.5884], ["Cl", "2e", 0.5948, 0.25, 0.9021]], "relaxed_in": "r²SCAN+rVV10", "starting_structure": "a measured one from the Crystallography Open Database"}, "values": {"host_band_gap_eV": 1.1, "stable_charges": [2, 0], "further_charges_may_be_stable": true, "transition_levels": [{"charges": "+2/0", "above_valence_band_eV": 0.62, "below_conduction_band_eV": 0.49}], "formation_energy_with_fermi_level_at_valence_band_top_eV": {"+2": -0.21, "+1": 0.78, "0": 1.03}, "formation_energy_with_fermi_level_in_mid_gap_eV": 0.9, "growth_for_these_energies": {"favours_the_defect": "most", "chemical_potentials_from_elements_at_0_K_eV": {"Se": -0.5}, "in_equilibrium_with": ["elemental Ag", "solid BiSeCl from the Materials Project", "solid Bi₂Se₃ from the Materials Project"]}, "opposite_growth": {"chemical_potentials_from_elements_at_0_K_eV": {"Se": 0.0}, "in_equilibrium_with": ["elemental Se"], "adds_to_formation_energy_eV": 0.5}, "capture_of_a_carrier": {"charge_before": 1, "captures": "electron", "zero_phonon_line_eV": 0.85, "relaxation_energy_eV": 0.89, "mean_phonon_energy_meV": null, "huang_rhys_factor": null, "classical_barrier_to_nonradiative_capture_eV": null, "emission_peak_if_radiative_eV": null, "emission_width_at_300_K_eV": null}}, "ground_state": {"method": "r²SCAN+rVV10", "program": "our DFT code", "energy_above_hull_meV_per_atom": 0, "magnetic_order": "none"}, "notes_on_the_results": {"notes": ["Charges from +2 to 0 were calculated, in a supercell of 56 atoms whose images lie 11.5 Å apart. There, at one mean-value k-point, away from Γ, VASP relaxed ten defect structures with PBEsol, and then, with r²SCAN+rVV10, the best at each charge that the defect held. A relaxation stops, often at its first step in the second functional, once it is predicted to gain under 4 meV more in the first or 8 meV in the second, and that gain is counted. One that runs out of steps may have up to 50 meV left. The size correction (after Kumagai and Oba) uses a static permittivity of 21 to 115 by axis. Of three sites it is on the one that is lowest at a charge of +2, by 0.00 and 0.50 eV in PBEsol. Its other charges were started only there, and on another site its levels may differ.", "Aligned by the mean electrostatic potential, HSE06's valence-band top lies 0.28 eV below r²SCAN+rVV10's, and its conduction-band bottom 0.13 eV above r²SCAN+rVV10's, whose gap is 0.69 eV with the supercell's settings. These values leave out spin–orbit coupling, which narrows the ground state's gap by 0.23 eV. Unless it is said below, a deep level stays put while those edges move, so its depth changes by that edge's shift.", "The level (+2/0) takes more than one electron at once (negative U), and there the charge +1 lies 0.37 eV higher.", "At a charge of +2, its 3 nearest Bi (at first 2.72 to 2.95 Å away) move by 0.1 to 0.5 Å outwards, and its 2 nearest Ag (at first 2.94 Å away) move about 0.05 Å outwards. At a charge of 0, one Ag atom nearby moves 2.1 Å towards the site, and then has 2 Se at 2.74 to 3.07 Å, 2 Bi at 2.88 to 3.13 Å and 1 Ag at 2.91 Å.", "At a charge of +1 the defect can capture an electron from the conduction-band bottom, which frees 0.85 eV. The atoms then rearrange, by 23.8 amu^½ Å in mass-weighted distance, and give 0.89 eV to phonons, which is more than that, so it gives off no light. Of that relaxation, 0.10 eV is the correction for the cell's size, mostly for the ions' polarisation beyond it. The motion and its forces are only those within the cell. An atom moves by 1.5 Å or more, so that distance is too long if a like site lies nearer. By the forces that set off that motion, the phonons' mean energy is 7 meV, and so the Huang–Rhys factor is 125. The two states' parabolas cross 0.00 eV up, which is the classical barrier to capture without light. Any error in HSE06's gap passes into these energies. This capture is at the level (+1/0), 0.25 eV above the valence-band top and 0.85 eV below the conduction-band bottom. That isn't among the levels above, since the state at a charge of +1 misses being stable by 0.37 eV where it comes nearest. In that state, with one unpaired electron and 70% of the atoms' spin on one Bi, its 3 nearest Bi (at first 2.72 to 2.95 Å away) move by up to 0.1 Å outwards and 0.2 Å inwards, and its 2 nearest Ag (at first 2.94 Å away) move by under 0.05 Å on average. One pair of parabolas doesn't describe so long a move, so the phonons' energy, the Huang–Rhys factor and the barrier can't be trusted. In our tests in GaN, this method's emission peaks were 0.15 to 0.9 eV too low.", "No run was made at a negative charge, since the search stops where PBEsol shows no level of the defect's own for more electrons, so such a state isn't ruled out.", "Cl₂ is taken as no richer than at 1000 K and 1 bar, and all else is at 0 K. With the Fermi level less than 0.10 eV above the valence-band top its energy is below zero, so it would form until it had pushed the Fermi level back."]}, "run_times": {"this_property": ["Our DFT code, r²SCAN single point (14 atoms, 30 k-points): 15 s on 4 vCPUs (AMD EPYC).", "Our DFT code, r²SCAN single point (14 atoms, 120 k-points): 10 s on 16 vCPUs (AMD EPYC).", "Our DFT code, r²SCAN single point with band energies, 2 runs (14 atoms, 70 k-points): 16 s (bands at 79 k-points) and 20 s (bands at 134 k-points) on 16 vCPUs (AMD EPYC).", "Our DFT code, r²SCAN single point with band energies, 3 runs (14 atoms, 70 k-points): from 20 s (bands at 5 k-points) to 22 s (bands at 10 k-points) on 4 vCPUs (AMD EPYC), summing to 63 s.", "Our DFT code, HSE06 single point with band energies (14 atoms, 48 k-points, bands at 6 k-points): 5.1 min on 16 vCPUs (AMD EPYC).", "Our DFT code, HSE06 single point (14 atoms, 48 k-points): 3.6 min on 16 vCPUs (AMD EPYC).", "Our DFT code, r²SCAN single point with band energies (14 atoms, 70 k-points, bands at 4 k-points): 19 s on 4 vCPUs (AMD EPYC).", "Our DFT code, r²SCAN DFPT Γ-point phonons, permittivity and Born charges with their ground state (14 atoms, 70 k-points, 270-point k-mesh for the density and further k-points of its own for the field's response): 5.3 min on 16 vCPUs (AMD EPYC).", "Our DFT code, r²SCAN DFPT Γ-point phonons with their ground state (14 atoms, 240 k-points): 2.6 min on 16 vCPUs (AMD EPYC).", "pydefect, finite-size charge corrections, 10 runs: 2 to 4 s each on 4 vCPUs, summing to 22 s.", "Its runs, timed or not, include those on the perfect crystal, and any on an element, but not those behind its hull of competing phases."]}}